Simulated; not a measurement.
{"formula": "Cu6MoO8", "space_group": "Pm-3", "property": "effective masses", "method": {"name": "r²SCAN+U without spin–orbit coupling or phonons, as the bare bands' conductivity masses, averaged over each edge's carriers at 300 K", "program": "The DFT code and BoltzTraP2 26.3.1", "known_error": "We have no test on magnets, whose masses depend strongly on the functional and the U."}, "notes": ["The distance to the next band is the least at one k-point, among the states within 0.1 eV of the edge.", "The masses are averaged over magnetic domains.", "The moments are held in their order, which a real crystal may have lost at 300 K. Another order, even of nearly the same energy, can halve or double a heavy mass.", "These masses can depend strongly on the U, and with the same U two codes differed by a quarter in one of our tests. Real carriers in such a crystal may hop as small polarons, which are left out.", "The remaining notes are on the crystal's structure and ground state.", "r²SCAN binds monovalent Cu in oxides too weakly against divalent Cu and the metal, by about 0.1 eV for each Cu atom in our test against measurement. So it makes Cu₂O unstable against CuO and Cu, though the real one is stable.", "The gap in r²SCAN+U may be too narrow, but a U on Mo or W can also open a gap in a crystal that is really a metal.", "r²SCAN+U can choose the wrong magnetic order, or give one to a crystal that really has none."], "caution": "Some of these results are doubtful; see the notes after them.", "structure": {"cell": {"a": 5.437}, "sites": [["Cu", "6f", 0.2568, 0, 0.5], ["Mo", "1a", 0, 0, 0], ["O", "8i", 0.231, 0.231, 0.231]], "relaxed_in": "r²SCAN+U (U = 2.7 eV on Mo)", "starting_structure": "a calculated one from the Alexandria database"}, "values": {"electron_mass_mₑ": 1.6, "electron_density_of_states_mass_mₑ": 1.6, "effective_density_of_conduction_states_at_300_K_per_cm3": 4.9e+19, "distance_to_the_next_conduction_band_of_its_spin_eV": 0.49, "hole_mass_mₑ": 2.5, "hole_density_of_states_mass_mₑ": 4.6, "effective_density_of_valence_states_at_300_K_per_cm3": 2.5e+20, "distance_to_the_next_valence_band_of_its_spin_eV": 0.1}, "ground_state": {"method": "r²SCAN+U", "program": "dft", "energy_above_hull_meV_per_atom": 80, "magnetic_order": "antiferromagnetic", "kind_of_order_is_decided_in_this_method": false}, "notes_on_the_results": {"notes": ["The gap of these bands, 0.42 eV, is well under HSE06's, 2.52, but HSE06 can overstate the gaps of such compounds, so either may be the nearer.", "The real crystal may be a metal, without these band edges.", "The magnetic cell is twice as large as the crystal's primitive cell. That folds the bands, so the next band can be the same one, brought from another wavevector.", "The remaining notes are on the crystal's structure and ground state.", "The magnetic order is undecided, since the states that were compared may fill their orbitals differently.", "In its magnetic order, a distortion strains the crystal by up to 2.9% and shifts atoms by up to 0.08 Å, which is averaged out in the structure that is given."]}, "run_times": {"this_property": ["r²SCAN+U single point with band energies, 7 runs (30 atoms, 5×5×5 k-mesh, spin-polarised): from 34 s (bands at 35 k-points) to 2.7 min (bands at 266 k-points) on 16 vCPUs (AMD EPYC), summing to 13 min.", "BoltzTraP2, band interpolation and Boltzmann transport (30 atoms, 10 bands, 322 irreducible k-points): 9 s on 4 vCPUs (AMD EPYC).", "Together these used 3.5 vCPU-hours."]}}